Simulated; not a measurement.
{"formula": "TiNi3Al2", "space_group": "P-3m1", "property": "relaxed structure and formation energy", "method": {"name": "r²SCAN", "program": "dft", "known_error": "On alloys and other crystals with few anions or none in our tests, it missed measured formation enthalpies by 0.05 eV per atom and volumes by 1.5% on average. Its competing phases and elements may have used any of our builds. Put on one zero, their energies agreed within 0.13 meV per atom in nine of ten, but about one magnetic run in fifty ended in another state."}, "notes": ["A learned potential took the relaxation's first steps, and DFT finished it. No distortion of lower symmetry was looked for, except any that an order of spins or orbitals brings, so the crystal may be unstable against one.", "The hull is built from a list of measured and predicted phases of these elements, in the same method. Most of those were relaxed by a learned potential and then loosely by DFT, which in a few left the potential's cell as it was.", "In our tests the cohesive energies of 22 transition metals missed by 0.4 eV per atom on average, and a compound carries its elements' errors in proportion.", "The states at the Fermi level are averaged over about 0.1 eV.", "A label such as Ni1 counts that element's sites, in the structure's order.", "The formation energy is relative to ω-Ti (lower in r²SCAN than its usual form), ferromagnetic fcc Ni and fcc Al.", "Our list of phases has no other structure of this formula, so none was compared."], "structure": {"cell": {"a": 4.105, "c": 10.077}, "sites": [["Ti", "2d", "1/3", "2/3", 0.1654], ["Ni", "2c", 0, 0, 0.2516], ["Ni", "2d", "1/3", "2/3", 0.4161], ["Ni", "2d", "1/3", "2/3", 0.9089], ["Al", "1a", 0, 0, 0], ["Al", "1b", 0, 0, 0.5], ["Al", "2d", "1/3", "2/3", 0.6627]], "relaxed_in": "r²SCAN", "before_relaxation": {"source": "a calculated one from the Alexandria database", "space_group": "P-3m1", "cell": {"a": 4.144, "c": 10.155}, "sites": [["Ti", "2d", "1/3", "2/3", 0.1652], ["Ni", "2c", 0, 0, 0.2519], ["Ni", "2d", "1/3", "2/3", 0.4165], ["Ni", "2d", "1/3", "2/3", 0.9099], ["Al", "1a", 0, 0, 0], ["Al", "1b", 0, 0, 0.5], ["Al", "2d", "1/3", "2/3", 0.664]]}}, "values": {"formation_energy_eV_per_atom": -0.638, "energy_above_hull_meV_per_atom": 11, "cohesive_energy_eV_per_atom": 4.94, "band_gap_eV": 0.0, "states_at_fermi_level_per_eV_per_atom": 0.55, "unenhanced_sommerfeld_coefficient_mJ_per_K2_per_mol_of_atoms": 1.29, "density_g_per_cm3": 6.28, "volume_Å3_per_atom": 12.26, "magnetic_order": "none", "dimensions_of_bonding": 3, "is_polar": false, "nearest_neighbours_Å": {"Ni–Al": 2.48, "Ti–Ni": 2.49}, "neighbours": {"Ti": "8 Ni at 2.49 to 2.58 Å and 6 Al (3 at 2.90 and 3 at 2.94 Å)", "Ni1": "5 Al (1 at 2.50, 3 at 2.52 and 1 at 2.54 Å), 3 Ti at 2.52 Å and 6 Ni (3 at 2.87 and 3 at 2.89 Å)", "Ni2": "7 Al (1 at 2.48, 3 at 2.50 and 3 at 2.52 Å), 1 Ti at 2.53 Å and 6 Ni (3 at 2.89 and 3 at 2.91 Å)", "Ni3": "4 Al (1 at 2.48 and 3 at 2.54 Å), 4 Ti (3 at 2.49 and 1 at 2.58 Å) and 3 Ni at 2.87 Å", "Al1": "8 Ni at 2.54 Å and 6 Ti at 2.90 Å", "Al2": "8 Ni (2 at 2.50 and 6 at 2.52 Å) and 6 Al at 2.88 Å", "Al3": "8 Ni (2 at 2.48, 3 at 2.50 and 3 at 2.52 Å), 3 Al at 2.88 Å and 3 Ti at 2.94 Å"}, "lowest_mixture_of_other_formulas": [{"formula": "Ni2TiAl", "space_group": "Fm-3m", "share_of_atoms": 0.667, "formation_energy_eV_per_atom": -0.636, "structure_is_from": "the Materials Project"}, {"formula": "NiAl", "space_group": "Pm-3m", "share_of_atoms": 0.333, "formation_energy_eV_per_atom": -0.676, "structure_is_from": "the Materials Project"}], "energy_above_that_mixture_meV_per_atom": 11}, "notes_on_the_results": {"notes": ["The relaxed crystal is itself among the listed phases, one from Alexandria.", "No lower state came from starting with parallel or opposed spins."]}, "run_times": {"relaxation_and_ground_state": ["The learned potential PET-OMat, first guess at the structure, which DFT may not use (12 atoms): 7 s on 4 vCPUs (AMD EPYC).", "r²SCAN single point, 10 runs (12 atoms): from 7 s (243 k-points, light settings) to 21 s (243 k-points, spin-polarised, light settings) on 4 vCPUs (AMD EPYC), summing to 2.3 min.", "r²SCAN single point, 2 runs (24 atoms, 144 k-points, spin-polarised, light settings): 12 to 25 s each on 16 vCPUs (AMD EPYC).", "r²SCAN relaxation (12 atoms, 243 k-points, 6 steps): 6 s on 16 vCPUs (AMD EPYC).", "r²SCAN single point with band energies (12 atoms, 400 k-points, bands at 206 k-points): 13 s on 16 vCPUs (AMD EPYC).", "Together these used 25 vCPU-minutes."]}}